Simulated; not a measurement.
{"formula": "KBSe3", "space_group": "Cc", "property": "Bader charges", "method": {"name": "r²SCAN+rVV10, with Bader's analysis of the density", "program": "our DFT code", "known_error": "In our tests on over 100 crystals, our DFT code's and VASP's mean charges of an element differed by 0.01 e in the median, and by about 0.3 e at most, in perchlorates, where our DFT code's match a calculation with all the electrons."}, "notes": ["Sites are numbered by element in the order of the structure's list, and are given only where an element's atoms differ by 0.05 e or more.", "A Bader charge is not an oxidation state: in a salt it's usually smaller, and in an alloy it also counts how the atoms share the space.", "Our own script averages the atoms' charges, and gives any maximum of the density on a bond between two like atoms of a non-metal or metalloid to those atoms.", "The remaining notes are on the crystal's structure and ground state.", "The gap in r²SCAN+rVV10 is typically 20 to 30% too narrow, by our tests."], "structure": {"cell": {"a": 7.508, "b": 12.011, "c": 6.172, "beta": 116.38}, "sites": [["K", "4a", 0, 0.1741, 0], ["B", "4a", 0.0412, 0.4767, 0.614], ["Se", "4a", 0.2118, 0.4467, 0.9742], ["Se", "4a", 0.2879, 0.0698, 0.5545], ["Se", "4a", 0.4318, 0.1685, 0.9262]], "relaxed_in": "r²SCAN+rVV10", "starting_structure": "a calculated one from the Alexandria database"}, "values": {"mean_charges_e": {"K": 0.83, "B": 0.85, "Se": -0.56}, "charges_of_unlike_sites_e": {"Se1": -0.77, "Se2": -0.44, "Se3": -0.47}, "mean_basin_volumes_Å3": {"K": 22.2, "B": 6.5, "Se": 32.0}}, "ground_state": {"method": "r²SCAN+rVV10", "program": "our DFT code", "energy_above_hull_meV_per_atom": 7, "magnetic_order": "none"}, "run_times": {"this_property": ["Our DFT code, r²SCAN+rVV10 single point with Bader charges (10 atoms, 160 k-points): 19 s on 16 vCPUs (Intel Xeon)."]}}